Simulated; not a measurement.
{"formula": "MgS", "space_group": "R3m", "property": "Seebeck coefficient against doping and temperature", "of": {"carriers": "electrons"}, "method": {"name": "Boltzmann equation at a constant relaxation time, on HSE06's bands with spin–orbit coupling, as our own script fitted them to its levels and r²SCAN's", "program": "The DFT code and BoltzTraP2 26.3.1", "known_error": "In our only tests with gaps over 1 eV in r²SCAN, on three oxides and TiCoSb, whose gaps reach 2.2 eV, it fell short of all 14 measured coefficients, typically by a third. Our checks add no k-points between the lines that a note describes, so a value can occasionally be off by several times what they show, above all where many bands cross near an edge, as in a supercell."}, "notes": ["Each mass is that of one parabolic band with as many electrons and the same conductivity or Seebeck coefficient.", "The values without an axis are for grains of all orientations side by side.", "While one sign of carrier conducts, the coefficient depends on how the relaxation time changes with energy, and not on its length. The second set of values has scattering in proportion to the density of states, which in doped crystals missed measurements by more, nearly always falling short, and sometimes had the wrong sign.", "The highest power factor is sought among the dopings of 10¹⁷ to 10²¹ per cm³ that give the coefficient the carriers' own sign, and leave the Fermi level within 0.5 eV of the gap.", "Doping only moves the Fermi level in the static crystal's bands, which is crude at 10²¹ per cm³. Phonon drag and polarons are left out, and whether the crystal can be so doped or so heated isn't calculated.", "The remaining notes are on the crystal's structure and ground state.", "The gap in r²SCAN is typically 20 to 30% too narrow, by our tests."], "caution": "Some of these results are doubtful; see the notes after them.", "values": {"net_doping_per_cm3": [1e+18, 1e+19, 1e+20, 1e+21], "seebeck_coefficient_microvolt_per_K": {"300 K": [-325, -145, -39, null], "600 K": [-415, -224, -76, null], "900 K": [-469, -274, -109, null]}, "seebeck_coefficient_with_scattering_by_density_of_states_microvolt_per_K": {"300 K": [-281, -108, -21, null], "600 K": [-367, -178, -44, null], "900 K": [-418, -225, -67, null]}, "seebeck_coefficient_by_axis_microvolt_per_K": {"a": {"300 K": [-325, -145, -39, null], "600 K": [-415, -224, -76, null], "900 K": [-469, -275, -110, null]}, "c": {"300 K": [-325, -145, -39, null], "600 K": [-415, -223, -75, null], "900 K": [-468, -274, -108, null]}}, "conductivity_over_relaxation_time_1e18_per_ohm_m_s": {"300 K": [0.1, 1.0, 9.1, null], "600 K": [0.099, 0.98, 9.0, null], "900 K": [0.096, 0.95, 8.8, null]}, "conductivity_over_relaxation_time_by_axis_1e18_per_ohm_m_s": {"a": {"300 K": [0.1, 1.0, 9.1, null], "600 K": [0.098, 0.97, 8.9, null], "900 K": [0.095, 0.94, 8.7, null]}, "c": {"300 K": [0.1, 1.0, 9.2, null], "600 K": [0.1, 1.0, 9.1, null], "900 K": [0.097, 0.96, 8.9, null]}}, "fermi_level_above_the_conduction_band_bottom_eV": {"300 K": [-0.03, 0.05, 0.27, null], "600 K": [-0.12, 0.02, 0.26, null], "900 K": [-0.23, -0.04, 0.25, null]}, "conductivity_mass_in_electron_masses": {"300 K": [0.27, 0.28, 0.31, null], "600 K": [0.28, 0.29, 0.31, null], "900 K": [0.29, 0.3, 0.32, null]}, "seebeck_mass_in_electron_masses": {"300 K": [0.27, 0.27, 0.28, null], "600 K": [0.27, 0.27, 0.28, null], "900 K": [0.28, 0.28, 0.29, null]}, "highest_power_factor_over_relaxation_time_1e10_W_per_m_K2_s": {"300 K": 2.1, "600 K": 5.9, "900 K": 11}, "doping_at_that_power_factor_per_cm3": {"300 K": 1e+19, "600 K": 3e+19, "900 K": 7e+19}, "seebeck_coefficient_at_that_power_factor_microvolt_per_K": {"300 K": -135, "600 K": -134, "900 K": -132}, "gap_of_these_bands_eV": 4.52}, "structure": {"cell": {"a": 4.019, "c": 29.198}, "sites": [["Mg", "3a", 0, 0, 0], ["Mg", "3a", 0, 0, 0.2217], ["Mg", "3a", 0, 0, 0.4442], ["S", "3a", 0, 0, 0.084], ["S", "3a", 0, 0, 0.306], ["S", "3a", 0, 0, 0.5282]], "relaxed_in": "r²SCAN", "starting_structure": "a calculated one from the Alexandria database"}, "ground_state": {"method": "r²SCAN", "program": "dft", "energy_above_hull_meV_per_atom": 26, "magnetic_order": "none"}, "notes_on_the_results": {"notes": ["The bands are r²SCAN's, corrected by a fit to HSE06's own levels at 56 k-points. Near the edges the fit misses a point that is left out of it by about 1 meV, on average.", "The bands have a gap of 4.52 eV, against a gap of 4.13 eV in r²SCAN with spin–orbit coupling.", "Within 0.3 eV of their bottom, the conduction bands have minima at Γ (one valley).", "The sums count the calculated bands' states within 1.2 eV of the band edges, with BoltzTraP2's limit on the Fermi function's argument (fd._FD_XMAX) set to 60. For the second set, our script finds the mean squared velocity at each energy in bins of 0.005 meV, on up to eight randomly shifted k-meshes.", "BoltzTraP2 interpolated the bands from 611 k-points that symmetry leaves distinct, and misses further points near the edges by about 1 meV. The crystal's lattice planes lie up to 9.7 Å apart, so each k-point near a band edge was put on a line of 16 across the zone, at right angles to those planes. As a check, the sums were repeated with lines of half as many, and with a Fourier series that is smoother from one line to the next, each time with other random shifts. That changes the given tables of Seebeck coefficients and conductivities by 2% or less, with a coefficient's size taken as at least 86 μV/K and at most 500.", "A null Seebeck coefficient at one doping is where the Fermi level would lie over 0.5 eV beyond the gap, which wasn't calculated.", "The remaining notes are on the crystal's structure and ground state.", "The crystal lies 26 meV per atom above another structure of this formula, a measured one (COD 9008672) in space group Fm-3m."]}, "run_times": {"this_property": ["r²SCAN+SOC single point with band energies, 2 runs (6 atoms, 100 k-points): 9 s (bands at 48 k-points) and 10 s (bands at 57 k-points) on 16 vCPUs (AMD EPYC).", "r²SCAN+SOC single point with band energies, 2 runs (6 atoms, 100 k-points): 11 s (bands at 12 k-points) and 11 s (bands at 8 k-points) on 4 vCPUs (AMD EPYC).", "Gaussian-process model of a hybrid's correction to the bands, 3 runs: 1 to 2 s each on 4 vCPUs (AMD EPYC), summing to 5 s.", "HSE06+SOC single point with band energies, 2 runs (6 atoms, 49 k-points, light settings): 83 s (bands at 20 k-points) and 87 s (bands at 28 k-points) on 16 vCPUs (AMD EPYC).", "r²SCAN+SOC single point with band energies, 3 runs (6 atoms, 100 k-points, bands at 176 k-points): 21 to 23 s each on 16 vCPUs (Intel Xeon), summing to 66 s.", "BoltzTraP2, band interpolation and Boltzmann transport, 3 runs (6 atoms, 20 bands): from 41 s (311 irreducible k-points) to 47 s (611 irreducible k-points) on 4 vCPUs (AMD EPYC), summing to 2.2 min.", "BoltzTraP2, band interpolation and search for valleys (6 atoms, 20 bands, 89 irreducible k-points): 7 s on 4 vCPUs (AMD EPYC).", "Together these used 79 vCPU-minutes."]}}